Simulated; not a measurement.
{"material": "amorphous SiO₂/largely crystalline HfO₂ with an oxide layer of 75% Ca and 25% Sc", "family": "dipole layers between amorphous silica and largely crystalline hafnia", "design": {"dopant": "Ca", "codopant": "Sc", "share": 25}, "added_cations_1e14_per_cm2": {"Ca": 5.44, "Sc": 1.81}, "method": "Learned potentials made this structure. NEP89 quenched the two films, and PET-MAD relaxed them, and then, with every mass set to 25 u, melted the middle of the stack at 5000 K, held it at 3200 K for 4.5 ps, cooled it to 1400 K in 9 ps and then to 100 K, and relaxed it. r²SCAN at 500 eV (PAW, Γ point, dipole correction) then relaxed it for up to 12 steps, towards 0.12 eV/Å. Atoms tagged 0 stayed where the potentials put them, and those tagged 2 moved as one body. The undoped stacks' and crystalline oxides' values were calculated beforehand in the DFT code, with the same PAW files. A threshold shift is the vacuum step of a blank, which is the same stack with a layer of HfO₂, less this stack's.", "check_against_measurements": "This method missed its check: for six elements, differences between mean shifts were 0.32 V off, where 0.25 was allowed and predicting no change gives 0.44. That supports a large change's direction, and not its size. The other quantities are unchecked. No measured shift was compared for Ca. Measured with Sc alone, in other stacks: −0.05 V for a whole film of its oxide, with fixed charge taken out (Adachi et al., ECS Transactions 11(4), 157, 2007).", "limits": "There is no silicon channel, gate metal or fixed charge, and the layer was put at the interface by hand. The potentials have no explicit long-range electrostatics. PET-MAD's energies favour large dipoles more than r²SCAN's do, so it probably exaggerates differences between layers. The slab's free faces can set its gap. The melt's height is fixed by an assumed volume for each oxide, which the added thickness mostly repeats.", "note": "This is one small glass. Its step scatters from glass to glass by 0.6 to 1.2 V, depending on the layer, so only the mean of many is a prediction. A state's shares are as the DFT code divides it among the atoms, and another division would give other shares.", "zero_of_the_shifts": "The blank only adds HfO₂ to HfO₂, which should shift nothing, yet its vacuum step lies 0.26 ± 0.05 V from that of the stack with no layer, for an unknown cause. So the zero of these shifts is unsure by about that much, and those from the blank were mostly more negative than the measured ones.", "threshold_shift_of_all_cells_V": {"mean": -0.64, "standard_error": 0.078, "cells": 128, "mean_from_the_stack_with_no_layer": -0.376}, "r2SCAN": {"vacuum_step_hafnia_less_silica_eV": -1.477, "slab_gap_eV": 3.858, "highest_filled_state_shares": {"O": 0.93, "Si": 0.01, "Hf": 0.03, "Sc": 0.0, "Ca": 0.03}, "lowest_empty_state_shares": {"O": 0.39, "Si": 0.0, "Hf": 0.61, "Sc": 0.0, "Ca": 0.0}, "threshold_shift_V": -0.072, "largest_force_left_eV_per_angstrom": 0.305, "dopants": {"Ca": {"effective_coordination_number": 4.74, "oxygen_bond_angstrom": 2.337, "share_of_its_oxygens_on_Si": 0.45, "share_of_its_oxygens_on_Hf": 0.65}, "Sc": {"effective_coordination_number": 4.78, "oxygen_bond_angstrom": 2.073, "share_of_its_oxygens_on_Si": 0.2, "share_of_its_oxygens_on_Hf": 0.8}}, "Si_O_Si_bridges": 44, "oxygens_on_one_Si": 8, "O_O_bonds": 0}, "structure_from_the_learned_potentials": {"cell_angstrom": [10.5, 10.5, 29.0], "elements": "O O Si O O O O O O O Si O O O Si Si O O Si Si O O Si Si O O Si O Si Si O Si Si Si Si Si O Si Si O Si O Si O O O O O Si O O O O O O Si O O O O O O O Si O O Si O O O O O Hf O O Hf O O O O O Hf Hf Hf O Hf O O O O Hf O O O Hf O O Hf Hf O O O O O O O Hf O O O Hf Hf Hf O O O O O O O O Hf O O O Hf Hf Hf O Hf O Hf O O Hf O O O O Hf Hf Hf O O O O O Sc O Ca Ca Ca Ca Ca O O O O O Ca Sc", "tags": "01011101001011010000100101111100011100000000010100001111011111011111100021121221221111222221221111221121121221112112212122112112122221121122122111111111111111111", "positions_angstrom": [[8.918, 8.432, 8.593], [3.418, 0.205, 12.332], [9.775, 1.052, 7.359], [8.098, 10.303, 10.295], [9.838, 8.505, 11.263], [5.744, 0.537, 11.252], [4.837, 8.443, 8.191], [10.303, 6.873, 13.485], [6.283, 1.078, 8.807], [0.777, 1.049, 6.772], [6.528, 8.016, 12.371], [5.702, 6.305, 5.763], [0.885, 0.346, 11.36], [4.958, 6.709, 10.172], [7.134, 6.383, 6.635], [1.868, 10.367, 12.597], [3.78, 4.45, 5.508], [2.109, 9.531, 5.647], [1.842, 8.138, 6.489], [5.511, 2.351, 8.161], [9.898, 9.258, 14.057], [2.535, 3.349, 7.462], [4.111, 5.93, 6.158], [7.874, 3.902, 10.612], [6.579, 3.515, 7.938], [1.556, 8.748, 12.674], [0.485, 1.419, 10.202], [3.828, 5.477, 11.937], [10.44, 8.327, 12.797], [8.616, 8.767, 10.212], [4.159, 5.885, 7.782], [8.142, 3.76, 7.661], [2.794, 3.078, 9.031], [4.008, 3.682, 14.001], [2.642, 4.373, 11.69], [10.267, 3.751, 12.266], [8.94, 2.442, 7.06], [2.239, 0.499, 6.345], [9.228, 8.556, 7.002], [8.087, 7.658, 6.233], [5.133, 6.892, 8.626], [8.111, 5.044, 6.636], [3.501, 2.99, 6.197], [4.367, 2.756, 9.23], [4.866, 2.257, 6.687], [10.416, 2.65, 11.065], [2.849, 6.98, 5.84], [6.375, 4.571, 10.753], [3.508, 9.333, 8.52], [3.264, 0.193, 7.626], [6.653, 6.576, 8.177], [2.259, 8.384, 8.057], [7.384, 7.994, 10.966], [1.131, 4.692, 12.206], [3.326, 3.17, 12.542], [4.5, 10.033, 11.391], [0.204, 7.961, 6.545], [2.495, 4.263, 10.074], [7.591, 2.314, 10.789], [6.13, 6.417, 12.522], [5.08, 8.707, 12.087], [3.044, 4.848, 14.567], [8.663, 4.085, 9.172], [6.961, 0.929, 10.279], [3.646, 9.722, 10.052], [8.851, 4.469, 11.789], [5.33, 5.666, 11.334], [1.859, 1.838, 9.467], [10.178, 3.188, 13.769], [9.102, 10.183, 6.75], [2.8, 1.732, 5.414], [9.939, 0.973, 8.979], [10.254, 7.976, 23.159], [4.979, 10.345, 19.946], [7.018, 2.176, 18.466], [6.753, 2.728, 23.161], [1.483, 5.256, 19.918], [1.506, 4.022, 23.533], [3.253, 1.253, 21.772], [4.938, 7.887, 19.481], [10.252, 9.228, 21.575], [3.253, 2.727, 23.159], [3.148, 0.642, 15.619], [10.166, 8.92, 19.448], [1.263, 6.639, 15.93], [8.48, 6.301, 17.994], [8.504, 1.583, 23.586], [3.253, 6.504, 21.774], [6.754, 6.503, 21.773], [8.502, 9.272, 23.533], [8.504, 5.391, 22.06], [6.809, 10.058, 17.917], [10.254, 6.506, 21.77], [1.502, 1.581, 23.584], [1.202, 1.122, 18.259], [6.586, 4.958, 17.718], [1.657, 0.576, 14.02], [10.399, 3.913, 19.438], [3.254, 7.977, 23.16], [5.003, 1.581, 23.585], [1.468, 7.918, 19.546], [3.698, 9.365, 15.075], [10.253, 1.254, 21.773], [1.444, 10.396, 19.941], [8.581, 6.308, 15.975], [5.004, 6.831, 23.585], [4.935, 6.548, 17.838], [6.752, 9.227, 21.577], [10.252, 3.978, 21.579], [10.116, 7.615, 17.738], [6.791, 8.816, 19.493], [8.431, 0.848, 17.898], [6.755, 7.976, 23.16], [8.534, 7.67, 19.702], [1.714, 2.774, 19.3], [4.999, 4.022, 23.534], [8.5, 4.023, 23.535], [5.107, 6.911, 15.91], [6.754, 1.254, 21.773], [5.005, 5.207, 19.918], [8.506, 6.831, 23.586], [5.003, 0.141, 22.06], [6.832, 7.487, 17.877], [8.511, 10.296, 19.906], [3.253, 3.977, 21.575], [3.248, 4.078, 19.476], [6.532, 3.876, 19.373], [1.502, 0.142, 22.058], [3.186, 7.791, 17.725], [5.003, 5.392, 22.061], [5.002, 9.271, 23.534], [8.502, 0.142, 22.06], [6.753, 3.976, 21.577], [5.597, 4.062, 14.095], [3.214, 9.088, 19.361], [1.501, 9.272, 23.531], [9.843, 2.199, 18.61], [8.471, 4.821, 19.71], [3.253, 9.226, 21.576], [10.253, 2.727, 23.161], [1.503, 6.57, 17.968], [1.502, 5.392, 22.061], [1.502, 6.831, 23.585], [4.689, 2.787, 19.051], [7.055, 8.353, 13.831], [10.224, 10.231, 17.834], [8.252, 1.3, 16.008], [5.208, 0.972, 18.315], [1.409, 1.685, 16.372], [6.752, 5.975, 14.673], [1.04, 4.327, 15.282], [3.136, 7.206, 14.698], [6.298, 2.498, 15.613], [5.886, 9.155, 15.704], [5.135, 0.777, 16.365], [3.083, 0.166, 17.909], [10.424, 5.019, 17.804], [3.198, 5.224, 17.842], [3.929, 2.348, 14.911], [10.1, 1.03, 14.706], [10.021, 7.528, 15.366]]}, "structure_after_r2SCAN": {"cell_angstrom": [10.5, 10.5, 29.0], "elements": "O O Si O O O O O O O Si O O O Si Si O O Si Si O O Si Si O O Si O Si Si O Si Si Si Si Si O Si Si O Si O Si O O O O O Si O O O O O O Si O O O O O O O Si O O Si O O O O O Hf O O Hf O O O O O Hf Hf Hf O Hf O O O O Hf O O O Hf O O Hf Hf O O O O O O O Hf O O O Hf Hf Hf O O O O O O O O Hf O O O Hf Hf Hf O Hf O Hf O O Hf O O O O Hf Hf Hf O O O O O Sc O Ca Ca Ca Ca Ca O O O O O Ca Sc", "tags": "01011101001011010000100101111100011100000000010100001111011111011111100021121221221111222221221111221121121221112112212122112112122221121122122111111111111111111", "positions_angstrom": [[8.918, 8.432, 8.593], [3.311, 0.056, 12.396], [9.775, 1.052, 7.359], [7.985, 10.255, 10.3], [9.828, 8.499, 11.1], [5.643, 0.562, 11.272], [4.837, 8.443, 8.191], [9.972, 6.792, 13.218], [6.283, 1.078, 8.807], [0.777, 1.049, 6.772], [6.523, 7.872, 12.415], [5.702, 6.305, 5.763], [0.892, 0.182, 11.153], [4.93, 6.73, 10.172], [7.134, 6.383, 6.635], [1.719, 10.254, 12.488], [3.78, 4.45, 5.508], [2.109, 9.531, 5.647], [1.842, 8.138, 6.489], [5.511, 2.351, 8.161], [9.602, 9.177, 13.85], [2.535, 3.349, 7.462], [4.111, 5.93, 6.158], [7.814, 3.872, 10.571], [6.579, 3.515, 7.938], [1.387, 8.637, 12.636], [0.491, 1.398, 10.171], [3.767, 5.348, 11.83], [10.256, 8.266, 12.656], [8.54, 8.739, 10.174], [4.159, 5.885, 7.782], [8.142, 3.76, 7.661], [2.794, 3.078, 9.031], [3.484, 3.617, 13.942], [2.465, 4.387, 11.586], [10.182, 3.754, 12.212], [8.94, 2.442, 7.06], [2.239, 0.499, 6.345], [9.228, 8.556, 7.002], [8.087, 7.658, 6.233], [5.133, 6.892, 8.626], [8.111, 5.044, 6.636], [3.501, 2.99, 6.197], [4.367, 2.756, 9.23], [4.866, 2.257, 6.687], [10.39, 2.563, 11.095], [2.849, 6.98, 5.84], [6.309, 4.53, 10.646], [3.508, 9.333, 8.52], [3.264, 0.193, 7.626], [6.653, 6.576, 8.177], [2.259, 8.384, 8.057], [7.379, 7.922, 11.017], [0.951, 4.779, 12.003], [2.954, 3.089, 12.436], [4.459, 9.986, 11.445], [0.204, 7.961, 6.545], [2.408, 4.308, 9.966], [7.546, 2.284, 10.797], [6.033, 6.298, 12.482], [5.138, 8.729, 12.209], [2.659, 4.968, 14.28], [8.663, 4.085, 9.172], [6.883, 0.913, 10.3], [3.659, 9.66, 10.076], [8.753, 4.429, 11.755], [5.251, 5.589, 11.256], [1.875, 1.838, 9.472], [10.085, 3.174, 13.698], [9.102, 10.183, 6.75], [2.8, 1.732, 5.414], [9.939, 0.973, 8.979], [9.437, 7.716, 22.867], [4.194, 10.091, 19.661], [6.26, 1.93, 18.14], [5.936, 2.469, 22.87], [0.701, 4.995, 19.65], [0.69, 3.762, 23.242], [2.437, 0.993, 21.48], [4.128, 7.654, 19.194], [9.435, 8.968, 21.284], [2.437, 2.467, 22.868], [2.484, 0.576, 15.474], [9.385, 8.673, 19.191], [0.477, 6.417, 15.721], [7.811, 6.045, 17.752], [7.687, 1.323, 23.294], [2.437, 6.244, 21.482], [5.938, 6.243, 21.482], [7.685, 9.012, 23.242], [7.687, 5.131, 21.769], [6.033, 9.75, 17.592], [9.438, 6.246, 21.478], [0.686, 1.321, 23.292], [0.402, 0.861, 18.005], [5.638, 4.567, 17.292], [1.243, 0.577, 13.768], [9.613, 3.631, 19.174], [2.437, 7.717, 22.869], [4.186, 1.321, 23.293], [0.681, 7.683, 19.3], [3.034, 9.303, 14.937], [9.436, 0.995, 21.481], [0.657, 10.154, 19.662], [7.874, 5.994, 15.769], [4.187, 6.571, 23.294], [4.121, 6.333, 17.562], [5.936, 8.967, 21.285], [9.436, 3.718, 21.287], [9.333, 7.382, 17.505], [6.018, 8.531, 19.217], [7.683, 0.557, 17.617], [5.938, 7.716, 22.869], [7.784, 7.427, 19.486], [0.928, 2.537, 18.986], [4.182, 3.762, 23.242], [7.683, 3.763, 23.244], [4.392, 6.925, 15.72], [5.937, 0.994, 21.482], [4.194, 4.977, 19.603], [7.689, 6.571, 23.294], [4.187, -0.119, 21.769], [6.066, 7.066, 17.761], [7.693, 10.043, 19.617], [2.436, 3.717, 21.284], [2.458, 3.831, 19.184], [5.711, 3.638, 19.039], [0.685, -0.118, 21.766], [2.37, 7.55, 17.46], [4.186, 5.132, 21.77], [4.186, 9.011, 23.242], [7.685, -0.118, 21.769], [5.936, 3.716, 21.286], [5.09, 3.756, 14.073], [2.43, 8.852, 19.08], [0.685, 9.012, 23.24], [9.058, 1.905, 18.387], [7.648, 4.548, 19.386], [2.437, 8.966, 21.285], [9.437, 2.467, 22.87], [0.693, 6.339, 17.713], [0.686, 5.132, 21.77], [0.685, 6.571, 23.294], [3.911, 2.508, 18.861], [7.004, 8.092, 13.927], [9.455, 9.959, 17.562], [7.649, 1.069, 15.748], [4.46, 0.735, 18.046], [0.634, 1.461, 16.149], [5.965, 5.754, 14.693], [0.942, 3.944, 15.357], [2.334, 7.196, 14.568], [5.84, 2.486, 15.714], [5.224, 9.119, 15.352], [4.473, 0.764, 16.059], [2.355, -0.02, 17.649], [9.654, 4.764, 17.58], [2.362, 4.932, 17.503], [2.9, 2.551, 15.03], [9.591, 0.964, 14.421], [9.228, 7.277, 14.983]]}, "run_times": ["melt and quench of 2 cells with the learned potential PET-MAD, 64 runs (161 atoms): 2,062 to 7,058 s each on 4 vCPUs (AMD EPYC, Intel Xeon).", "r²SCAN relaxation, 128 runs (161 atoms): 92 to 856 s each on 16 vCPUs (AMD EPYC, Intel Xeon).", "HSE06 single point, 4 runs (161 atoms): 427 to 442 s each on 16 vCPUs (AMD EPYC)."]}